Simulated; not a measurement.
{"formula": "Ba2Pd3AgGe4", "space_group": "P-4m2", "property": "plasma frequency and Fermi velocity", "method": {"name": "r²SCAN", "program": "The DFT code and BoltzTraP2 26.3.1", "known_error": "In our tests on 28 metals, its plasma frequencies missed the measured ones by 13% in the median and were mostly too high, most of all in the magnets Fe and FeSn, at 1.7 and 2.6 times the measured."}, "notes": ["BoltzTraP2 interpolated the bands from 105 irreducible k-points. The sums over the Fermi surface are at 300 K, without spin–orbit coupling. The plasma frequency is Drude's, unscreened. All electrons are taken to have one mean free path λ, which isn't calculated. Correlations that make electrons heavier are left out."], "values": {"plasma_frequency_eV": 4.23, "rms_fermi_velocity_1e5_m_per_s": 5.36, "resistivity_times_mean_free_path_1e-16_ohm_m2": 15.7, "lowest_plasma_frequency_eV": 2.79, "highest_plasma_frequency_eV": 4.78, "resistivity_times_mean_free_path_along_best_axis_1e-16_ohm_m2": 12.1, "resistivity_times_mean_free_path_along_worst_axis_1e-16_ohm_m2": 40.0}, "structure": {"cell": {"a": 4.552, "c": 10.386}, "sites": [["Ba", "2g", 0, 0.5, 0.2544], ["Pd", "1a", 0, 0, 0], ["Pd", "2g", 0, 0.5, 0.6194], ["Ag", "1b", 0.5, 0.5, 0], ["Ge", "1c", 0.5, 0.5, 0.5], ["Ge", "1d", 0, 0, 0.5], ["Ge", "2g", 0, 0.5, 0.8739]], "relaxed_in": "r²SCAN", "starting_structure": "a calculated one from the Alexandria database"}, "ground_state": {"method": "r²SCAN", "program": "dft", "energy_above_hull_meV_per_atom": 68, "magnetic_order": "none"}, "notes_on_the_results": {"notes": ["The plasma frequency is 4.78 eV in the ab plane and 2.79 along c, with a root mean square of 4.23. On their own k-mesh, these sums have 0.51 states per eV and atom at the Fermi level.", "The resistivity times λ is 12.1 × 10⁻¹⁶ Ω m² in the ab plane and 40.0 along c, with a harmonic mean of 15.7."]}, "run_times": {"this_property": ["r²SCAN single point with band energies (10 atoms, 196 k-points, bands at 50 k-points): 33 s on 4 vCPUs (AMD EPYC).", "r²SCAN single point with band energies, 2 runs (10 atoms, 196 k-points): 15 s (bands at 105 k-points) and 34 s (bands at 320 k-points) on 16 vCPUs (AMD EPYC).", "BoltzTraP2, band interpolation and Boltzmann transport, 2 runs (10 atoms, 7 bands): 5 s (50 irreducible k-points) and 5 s (105 irreducible k-points) on 4 vCPUs (AMD EPYC).", "Together these used 16 vCPU-minutes."]}}